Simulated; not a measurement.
{"material": "Nb₅Te₄ on CdZnTe₂(110)", "family": "metallic compounds on III–V and II–VI semiconductors", "design": {"semiconductor": "CdZnTe2", "face": "(110)", "contact": "Nb5Te4"}, "name": "Nb₅Te₄ on CdZnTe₂(110)", "semiconductor": "CdZnTe2", "semiconductor_face": "(110)", "contact": "Nb5Te4", "contact_structure": "relaxed from COD 1522884", "contact_space_group": "I4/m", "spin": "none, so any magnetic order is left out", "terminating_element": null, "segregated_element": null, "method": "Periodic cells of alternating semiconductor and contact, each with two interfaces and its own orientation of the contact, which takes the strain. The learned potential PET-MAD chose each cell's endings and arrangement. Our DFT code then relaxed all but the semiconductor's middle in r²SCAN (PAW, 480 eV). A barrier joins r²SCAN's Fermi level to the bulk's HSE06 band edges through the electrostatic potential in that middle, with spin–orbit coupling in the valence edge. It and the interface energy are means of the cell's two interfaces. The interface energy is against the bulk semiconductor and the strained contact, whose strain energy is the learned potential's, at the chemical potentials given, which are in the middle of any range that is left free, and against the pure element for any added atoms. That with no reservoir has each cell at the potentials that favour it least, of those that the two crystals allow with the difference between the two mixed elements held as given. A relaxation has settled once its forces are under 0.12 eV/Å and the next step promises under 0.03 eV, or once they are under 0.35 eV/Å and two steps have gained under 0.03 eV.", "check_against_measurements": {"summary": "This method failed its comparison with measurements on such contacts. Against 47 published barriers of cleanly laid contacts on III–V crystals, nearly all pure metals and two on an antimony-covered face, it was 0.30 eV off (root mean square), and 0.19 eV too low on average. The difference between two contacts on one crystal was 0.22 eV off, which is worse than the 0.17 eV of predicting none, though the difference between two semiconductors under one metal did beat that. These compounds, the ordered alloys and interface energies are unchecked. So these values are this method's, and aren't known to be a real contact's.", "properties": {}}, "notes": ["every interface is clean and at 0 K; the search lets the outer 3 to 4 Å of each crystal mix, which for a reactive metal can take up most or all of the contact, as that may be only 11 Å thick", "the search is short and can miss the lowest arrangement, and the barriers have no image lowering or band bending", "the k-mesh is shifted to leave out the zone's centre, so states at a band's very edge aren't sampled; a negative barrier means that the Fermi level lies in the band, and its size is rough", "VASP supplied the band edges' small steps from the k-mesh to the true extrema, and the spin–orbit shift", "the two mixed elements' chemical potentials differ as the energies of formation of CdTe and ZnTe do, or as nearly as the contact allows", "CdZnTe₂ is an ordered crystal, which stands for the alloy with equal parts", "a parent compound's calculated gap is 0.2 to 0.4 eV too narrow, so this crystal's is probably narrower than the real alloy's", "the comparison with measurements above has no II–VI crystal; in a separate one, electron barriers on ZnS, ZnTe and CdTe were nearly 0.4 eV too low"], "electron_barrier_eV": 0.78, "hole_barrier_eV": 0.69, "hse06_band_gap_eV": 1.48, "interface_energy_J_per_m2": 0.38, "interface_energy_with_no_reservoir_J_per_m2": 0.64, "values_are": "means over the cells", "cells_without_a_result": 0, "barrier_standard_error_eV": 0.21, "barrier_standard_error_is": "from these cells' scatter", "chemical_potentials_against_the_elements_eV": {"Cd": -0.61, "Zn": -0.61, "Te": -0.5, "Nb": -0.4}, "cells": [{"contact_face": "(100)", "contact_strains_percent": [0.2, -1.7], "area_angstrom2": 114.0, "formula": "Cd25Nb33Te81Zn24", "electron_barrier_eV": 0.38, "hole_barrier_eV": 1.1, "interface_energy_J_per_m2": 0.38, "rough_electron_barriers_at_the_semiconductors_upper_and_lower_faces_from_the_field_in_its_middle_eV": [0.47, 0.28], "k_mesh": [4, 4, 1], "largest_force_eV_per_angstrom": 0.097, "relaxation_settled": true, "thickest_mixed_layer_angstrom": 0.0, "contact_atoms": 63, "contact_atoms_over_3.6_angstrom_from_the_semiconductors": 49, "structure_from_the_learned_potential": {"lattice_angstrom": [[8.936, 6.376, 0.0], [-8.936, 6.376, 0.0], [-0.029, -5.955, 42.894]], "species": ["Te", "Te", "Te", "Nb", "Nb", "Nb", "Nb", "Nb", "Nb", "Te", "Te", "Te", "Nb", "Nb", "Nb", "Te", "Te", "Te", "Te", "Te", "Te", "Cd", "Te", "Te", "Te", "Zn", "Te", "Zn", "Zn", "Zn", "Cd", "Cd", "Te", "Cd", "Te", "Cd", "Te", "Te", "Zn", "Te", "Zn", "Te", "Zn", "Te", "Zn", "Te", "Te", "Cd", "Te", "Cd", "Te", "Cd", "Te", "Cd", "Zn", "Te", "Zn", "Te", "Zn", "Te", "Zn", "Te", "Te", "Cd", "Te", "Cd", "Te", "Cd", "Te", "Cd", "Zn", "Te", "Zn", "Te", "Zn", "Te", "Zn", "Te", "Te", "Cd", "Te", "Cd", "Te", "Cd", "Te", "Cd", "Zn", "Te", "Zn", "Te", "Zn", "Te", "Zn", "Te", "Te", "Cd", "Te", "Cd", "Te", "Cd", "Te", "Cd", "Zn", "Zn", "Zn", "Te", "Te", "Te", "Zn", "Te", "Cd", "Cd", "Te", "Te", "Te", "Cd", "Cd", "Te", "Te", "Te", "Te", "Nb", "Nb", "Nb", "Te", "Te", "Te", "Nb", "Nb", "Nb", "Nb", "Nb", "Nb", "Te", "Te", "Te", "Te", "Te", "Te", "Nb", "Nb", "Nb", "Nb", "Nb", "Nb", "Te", "Te", "Te", "Nb", "Nb", "Nb", "Te", "Te", "Te", "Nb", "Nb", "Nb", "Nb", "Nb", "Nb", "Te", "Te", "Te"], "cartesian_positions_angstrom": [[6.675, 7.768, -19.413], [0.717, 11.969, -19.412], [-5.09, 3.638, -19.364], [4.105, 4.27, -19.325], [1.299, 6.269, -19.294], [-1.793, 8.326, -18.976], [-0.654, 3.471, -18.567], [-6.776, 7.863, -18.586], [-3.578, 5.838, -18.256], [-2.443, 10.83, -17.815], [0.733, 8.551, -17.736], [3.6, 6.52, -17.746], [-4.438, 8.719, -17.307], [-0.657, 5.895, -17.266], [1.991, 4.184, -17.191], [0.299, 1.811, -16.568], [-2.536, 3.915, -16.52], [-5.705, 6.31, -16.494], [-2.344, 7.596, -16.15], [4.011, 3.891, -15.114], [0.635, 5.585, -14.871], [1.5, 2.982, -14.245], [-2.209, 7.993, -12.569], [6.7, 7.91, -12.569], [2.329, 8.118, -12.526], [0.122, 6.697, -12.225], [-6.824, 7.683, -12.163], [4.441, 6.82, -11.793], [-4.306, 6.77, -11.732], [-0.257, 0.258, -11.576], [-2.176, 3.171, -10.235], [-2.278, 9.464, -10.156], [-0.011, 4.995, -10.154], [2.263, 9.512, -10.129], [4.471, 4.899, -10.024], [2.178, 3.25, -10.027], [-4.442, 4.893, -9.964], [-0.037, 11.158, -9.841], [-4.456, 6.4, -7.756], [2.238, 7.846, -7.837], [-8.967, 6.425, -7.733], [-2.236, 7.846, -7.834], [0.003, 6.369, -7.829], [6.695, 7.9, -7.892], [4.479, 6.388, -7.789], [-6.709, 7.851, -7.83], [-4.468, 4.912, -5.585], [2.234, 9.564, -5.585], [0.0, 11.288, -5.585], [-2.234, 9.564, -5.585], [0.0, 4.912, -5.585], [-2.234, 3.188, -5.585], [4.468, 4.912, -5.585], [2.234, 3.188, -5.585], [-4.468, 6.376, -3.351], [2.234, 7.841, -3.351], [-8.936, 6.376, -3.351], [-2.234, 7.841, -3.351], [0.0, 6.376, -3.351], [6.702, 7.841, -3.351], [4.468, 6.376, -3.351], [-6.702, 7.841, -3.351], [-4.468, 4.912, -1.117], [2.234, 9.564, -1.117], [0.0, 11.288, -1.117], [-2.234, 9.564, -1.117], [0.0, 4.912, -1.117], [-2.234, 3.188, -1.117], [4.468, 4.912, -1.117], [2.234, 3.188, -1.117], [-4.468, 6.376, 1.117], [2.234, 7.841, 1.117], [-8.936, 6.376, 1.117], [-2.234, 7.841, 1.117], [0.0, 6.376, 1.117], [6.702, 7.841, 1.117], [4.468, 6.376, 1.117], [-6.702, 7.841, 1.117], [-4.468, 4.912, 3.351], [2.234, 9.564, 3.351], [0.0, 11.288, 3.351], [-2.234, 9.564, 3.351], [0.0, 4.912, 3.351], [-2.234, 3.188, 3.351], [4.468, 4.912, 3.351], [2.234, 3.188, 3.351], [-4.468, 6.376, 5.585], [2.234, 7.841, 5.585], [-8.936, 6.376, 5.585], [-2.234, 7.841, 5.585], [0.0, 6.376, 5.585], [6.702, 7.841, 5.585], [4.468, 6.376, 5.585], [-6.702, 7.841, 5.585], [-4.41, 4.915, 7.812], [2.207, 9.648, 7.749], [0.008, 11.373, 7.941], [-2.168, 9.601, 7.775], [-0.042, 4.825, 7.725], [-2.224, 3.071, 7.921], [4.464, 4.824, 7.724], [2.211, 3.144, 7.837], [-4.402, 6.815, 9.584], [0.155, 6.404, 9.782], [4.429, 6.305, 9.89], [2.298, 7.869, 9.864], [-6.732, 7.814, 10.175], [-2.131, 7.952, 10.113], [-0.031, 12.7, 10.341], [6.683, 7.779, 10.235], [2.076, 3.469, 12.105], [-2.128, 10.026, 12.036], [-0.014, 5.306, 12.128], [4.398, 5.016, 12.209], [-0.038, 11.633, 12.973], [1.768, 7.259, 12.849], [6.133, 7.734, 13.082], [3.307, 9.493, 13.189], [-5.484, 6.738, 14.557], [0.472, 2.447, 14.573], [-2.52, 4.626, 14.643], [1.925, 10.901, 15.3], [7.861, 6.655, 15.354], [4.847, 8.853, 15.453], [-2.731, 10.74, 15.775], [0.275, 8.606, 15.795], [3.242, 6.518, 15.836], [-7.379, 7.232, 16.576], [-1.388, 3.004, 16.624], [-4.419, 5.126, 16.612], [-0.353, 10.936, 17.264], [5.63, 6.654, 17.319], [2.634, 8.822, 17.334], [3.054, 3.068, 17.446], [-2.876, 7.302, 17.473], [0.119, 5.198, 17.446], [-0.72, 0.81, 18.247], [-3.677, 2.941, 18.291], [-6.694, 5.069, 18.234], [-3.312, 9.904, 18.493], [2.667, 5.636, 18.52], [-0.312, 7.749, 18.497], [0.774, 3.033, 19.189], [-2.109, 5.114, 19.217], [-5.173, 7.289, 19.142], [-0.852, 10.159, 19.88], [5.105, 5.923, 19.952], [2.112, 8.039, 19.924], [0.434, 5.612, 20.485], [-2.584, 7.785, 20.455], [3.405, 3.52, 20.483], [-1.252, 3.212, 21.18], [-4.283, 5.373, 20.969], [-7.256, 7.47, 20.988], [-2.893, 10.357, 21.749], [2.97, 6.151, 21.782], [0.004, 8.234, 21.771], [1.28, 3.452, 22.479], [-1.888, 5.677, 22.395], [-4.837, 7.795, 22.436], [7.514, 6.171, 22.794], [4.527, 8.329, 22.785], [1.539, 10.45, 22.636]]}, "structure_relaxed_in_r2scan": {"lattice_angstrom": [[8.936, 6.376, 0.0], [-8.936, 6.376, 0.0], [-0.007, -5.965, 42.899]], "species": ["Te", "Te", "Te", "Nb", "Nb", "Nb", "Nb", "Nb", "Nb", "Te", "Te", "Te", "Nb", "Nb", "Nb", "Te", "Te", "Te", "Te", "Te", "Te", "Cd", "Te", "Te", "Te", "Zn", "Te", "Zn", "Zn", "Zn", "Cd", "Cd", "Te", "Cd", "Te", "Cd", "Te", "Te", "Zn", "Te", "Zn", "Te", "Zn", "Te", "Zn", "Te", "Te", "Cd", "Te", "Cd", "Te", "Cd", "Te", "Cd", "Zn", "Te", "Zn", "Te", "Zn", "Te", "Zn", "Te", "Te", "Cd", "Te", "Cd", "Te", "Cd", "Te", "Cd", "Zn", "Te", "Zn", "Te", "Zn", "Te", "Zn", "Te", "Te", "Cd", "Te", "Cd", "Te", "Cd", "Te", "Cd", "Zn", "Te", "Zn", "Te", "Zn", "Te", "Zn", "Te", "Te", "Cd", "Te", "Cd", "Te", "Cd", "Te", "Cd", "Zn", "Zn", "Zn", "Te", "Te", "Te", "Zn", "Te", "Cd", "Cd", "Te", "Te", "Te", "Cd", "Cd", "Te", "Te", "Te", "Te", "Nb", "Nb", "Nb", "Te", "Te", "Te", "Nb", "Nb", "Nb", "Nb", "Nb", "Nb", "Te", "Te", "Te", "Te", "Te", "Te", "Nb", "Nb", "Nb", "Nb", "Nb", "Nb", "Te", "Te", "Te", "Nb", "Nb", "Nb", "Te", "Te", "Te", "Nb", "Nb", "Nb", "Nb", "Nb", "Nb", "Te", "Te", "Te"], "cartesian_positions_angstrom": [[6.685, 7.808, -19.468], [0.742, 12.012, -19.465], [-5.096, 3.658, -19.384], [4.097, 4.244, -19.314], [1.27, 6.269, -19.28], [-1.761, 8.383, -19.05], [-0.708, 3.517, -18.528], [-6.759, 7.866, -18.545], [-3.538, 5.794, -18.304], [-2.423, 10.848, -17.875], [0.735, 8.6, -17.793], [3.594, 6.506, -17.791], [-4.487, 8.736, -17.303], [-0.614, 5.859, -17.254], [1.965, 4.15, -17.206], [0.233, 1.757, -16.584], [-2.571, 3.924, -16.485], [-5.676, 6.269, -16.509], [-2.307, 7.645, -16.241], [4.029, 3.877, -15.085], [0.569, 5.544, -14.815], [1.52, 2.92, -14.315], [-2.217, 7.99, -12.563], [6.703, 7.903, -12.558], [2.329, 8.107, -12.539], [0.113, 6.675, -12.263], [-6.821, 7.661, -12.168], [4.44, 6.82, -11.792], [-4.305, 6.758, -11.739], [-0.248, 0.26, -11.562], [-2.174, 3.165, -10.244], [-2.279, 9.444, -10.168], [-0.009, 4.993, -10.152], [2.268, 9.503, -10.153], [4.47, 4.892, -10.024], [2.175, 3.243, -10.07], [-4.437, 4.885, -9.96], [-0.038, 11.144, -9.839], [-4.46, 6.401, -7.765], [2.24, 7.849, -7.84], [-8.963, 6.421, -7.744], [-2.234, 7.844, -7.829], [0.006, 6.365, -7.838], [6.697, 7.898, -7.884], [4.478, 6.385, -7.798], [-6.708, 7.862, -7.835], [-4.468, 4.912, -5.585], [2.234, 9.564, -5.585], [0.0, 11.288, -5.585], [-2.234, 9.564, -5.585], [0.0, 4.912, -5.585], [-2.234, 3.188, -5.585], [4.468, 4.912, -5.585], [2.234, 3.188, -5.585], [-4.468, 6.376, -3.351], [2.234, 7.841, -3.351], [-8.936, 6.376, -3.351], [-2.234, 7.841, -3.351], [0.0, 6.376, -3.351], [6.702, 7.841, -3.351], [4.468, 6.376, -3.351], [-6.702, 7.841, -3.351], [-4.468, 4.912, -1.117], [2.234, 9.564, -1.117], [0.0, 11.288, -1.117], [-2.234, 9.564, -1.117], [0.0, 4.912, -1.117], [-2.234, 3.188, -1.117], [4.468, 4.912, -1.117], [2.234, 3.188, -1.117], [-4.468, 6.376, 1.117], [2.234, 7.841, 1.117], [-8.936, 6.376, 1.117], [-2.234, 7.841, 1.117], [0.0, 6.376, 1.117], [6.702, 7.841, 1.117], [4.468, 6.376, 1.117], [-6.702, 7.841, 1.117], [-4.468, 4.912, 3.351], [2.234, 9.564, 3.351], [0.0, 11.288, 3.351], [-2.234, 9.564, 3.351], [0.0, 4.912, 3.351], [-2.234, 3.188, 3.351], [4.468, 4.912, 3.351], [2.234, 3.188, 3.351], [-4.468, 6.376, 5.585], [2.234, 7.841, 5.585], [-8.936, 6.376, 5.585], [-2.234, 7.841, 5.585], [0.0, 6.376, 5.585], [6.702, 7.841, 5.585], [4.468, 6.376, 5.585], [-6.702, 7.841, 5.585], [-4.425, 4.924, 7.807], [2.182, 9.671, 7.752], [-0.018, 11.392, 7.938], [-2.18, 9.6, 7.798], [-0.043, 4.818, 7.714], [-2.238, 3.065, 7.941], [4.458, 4.838, 7.732], [2.211, 3.136, 7.869], [-4.432, 6.832, 9.582], [0.179, 6.38, 9.791], [4.416, 6.335, 9.911], [2.279, 7.9, 9.867], [-6.754, 7.823, 10.191], [-2.149, 7.932, 10.106], [-0.098, 12.733, 10.366], [6.639, 7.838, 10.275], [2.06, 3.473, 12.143], [-2.15, 10.018, 12.015], [-0.011, 5.334, 12.151], [4.386, 5.02, 12.226], [-0.063, 11.618, 12.934], [1.813, 7.266, 12.869], [6.185, 7.66, 13.199], [3.329, 9.524, 13.184], [-5.479, 6.732, 14.556], [0.514, 2.438, 14.569], [-2.54, 4.631, 14.658], [1.943, 10.885, 15.341], [7.929, 6.612, 15.385], [4.806, 8.877, 15.474], [-2.724, 10.7, 15.787], [0.255, 8.586, 15.827], [3.215, 6.497, 15.854], [-7.349, 7.227, 16.591], [-1.362, 2.984, 16.584], [-4.435, 5.177, 16.634], [-0.34, 10.93, 17.243], [5.656, 6.661, 17.217], [2.628, 8.833, 17.29], [3.078, 3.054, 17.414], [-2.877, 7.306, 17.448], [0.098, 5.161, 17.42], [-0.702, 0.828, 18.251], [-3.648, 2.967, 18.271], [-6.683, 5.08, 18.264], [-3.31, 9.882, 18.499], [2.628, 5.587, 18.542], [-0.326, 7.688, 18.546], [0.812, 3.012, 19.166], [-2.129, 5.139, 19.206], [-5.167, 7.279, 19.155], [-0.841, 10.168, 19.846], [5.122, 5.942, 19.863], [2.146, 8.049, 19.893], [0.46, 5.609, 20.475], [-2.59, 7.789, 20.444], [3.421, 3.515, 20.455], [-1.232, 3.23, 21.156], [-4.284, 5.353, 20.991], [-7.255, 7.455, 21.008], [-2.901, 10.411, 21.727], [3.028, 6.145, 21.737], [0.018, 8.233, 21.704], [1.292, 3.444, 22.451], [-1.873, 5.686, 22.372], [-4.815, 7.814, 22.38], [7.523, 6.18, 22.756], [4.545, 8.285, 22.784], [1.526, 10.413, 22.669]]}}, {"contact_face": "(100)", "contact_strains_percent": [6.0, 4.5], "area_angstrom2": 85.5, "formula": "Cd21Nb29Te67Zn18", "electron_barrier_eV": 0.86, "hole_barrier_eV": 0.61, "interface_energy_J_per_m2": 0.41, "rough_electron_barriers_at_the_semiconductors_upper_and_lower_faces_from_the_field_in_its_middle_eV": [1.04, 0.69], "k_mesh": [4, 2, 1], "largest_force_eV_per_angstrom": 0.086, "relaxation_settled": true, "thickest_mixed_layer_angstrom": 0.0, "contact_atoms": 55, "contact_atoms_over_3.6_angstrom_from_the_semiconductors": 47, "structure_from_the_learned_potential": {"lattice_angstrom": [[4.468, 6.376, 0.0], [-8.936, 6.376, 0.0], [-1.125, -3.296, 47.112]], "species": ["Te", "Te", "Nb", "Nb", "Nb", "Nb", "Te", "Te", "Nb", "Te", "Te", "Te", "Te", "Te", "Cd", "Cd", "Cd", "Zn", "Te", "Zn", "Te", "Zn", "Te", "Te", "Te", "Cd", "Te", "Cd", "Cd", "Zn", "Te", "Zn", "Te", "Zn", "Te", "Te", "Cd", "Te", "Cd", "Te", "Cd", "Zn", "Te", "Zn", "Te", "Zn", "Te", "Te", "Cd", "Te", "Cd", "Te", "Cd", "Zn", "Te", "Zn", "Te", "Zn", "Te", "Te", "Cd", "Te", "Cd", "Te", "Cd", "Zn", "Te", "Zn", "Te", "Zn", "Te", "Te", "Cd", "Te", "Cd", "Te", "Cd", "Te", "Te", "Zn", "Zn", "Te", "Zn", "Cd", "Cd", "Cd", "Te", "Te", "Te", "Te", "Te", "Nb", "Te", "Te", "Nb", "Nb", "Nb", "Te", "Te", "Te", "Nb", "Nb", "Te", "Nb", "Nb", "Te", "Te", "Nb", "Nb", "Te", "Te", "Nb", "Nb", "Nb", "Nb", "Te", "Te", "Te", "Te", "Nb", "Nb", "Nb", "Nb", "Te", "Te", "Nb", "Nb", "Te", "Te", "Nb", "Nb", "Nb", "Nb", "Te", "Te"], "cartesian_positions_angstrom": [[-6.263, 6.453, -19.336], [-4.133, 9.658, -19.382], [-2.112, 3.121, -19.059], [0.442, 6.798, -19.089], [0.479, 1.873, -18.883], [2.38, 4.714, -18.751], [-2.224, 5.954, -18.104], [-0.32, 9.335, -18.133], [0.021, 4.392, -17.473], [2.654, 7.286, -17.194], [-6.826, 9.022, -16.793], [-4.45, 5.105, -14.678], [-4.454, 11.481, -14.547], [-0.019, 4.99, -14.562], [-2.312, 3.393, -14.318], [-2.2, 10.028, -13.985], [2.307, 3.482, -14.001], [-4.452, 6.304, -12.345], [2.229, 7.836, -12.322], [-8.921, 6.354, -12.272], [-2.261, 7.86, -12.267], [-0.031, 6.46, -12.285], [-6.676, 7.804, -12.174], [-0.003, 4.919, -10.093], [-4.462, 4.911, -10.057], [-2.238, 3.183, -10.063], [-4.466, 11.303, -10.018], [-2.233, 9.571, -10.002], [2.248, 3.203, -9.984], [-4.466, 6.366, -7.814], [-2.233, 7.825, -7.808], [-8.942, 6.383, -7.794], [-6.702, 7.828, -7.792], [0.003, 6.362, -7.828], [2.229, 7.843, -7.828], [-4.468, 4.912, -5.585], [-2.234, 9.564, -5.585], [-4.468, 11.288, -5.585], [2.234, 3.188, -5.585], [0.0, 4.912, -5.585], [-2.234, 3.188, -5.585], [-4.468, 6.376, -3.351], [-2.234, 7.841, -3.351], [-8.936, 6.376, -3.351], [-6.702, 7.841, -3.351], [0.0, 6.376, -3.351], [2.234, 7.841, -3.351], [-4.468, 4.912, -1.117], [-2.234, 9.564, -1.117], [-4.468, 11.288, -1.117], [2.234, 3.188, -1.117], [0.0, 4.912, -1.117], [-2.234, 3.188, -1.117], [-4.468, 6.376, 1.117], [-2.234, 7.841, 1.117], [-8.936, 6.376, 1.117], [-6.702, 7.841, 1.117], [0.0, 6.376, 1.117], [2.234, 7.841, 1.117], [-4.468, 4.912, 3.351], [-2.234, 9.564, 3.351], [-4.468, 11.288, 3.351], [2.234, 3.188, 3.351], [0.0, 4.912, 3.351], [-2.234, 3.188, 3.351], [-4.468, 6.376, 5.585], [-2.234, 7.841, 5.585], [-8.936, 6.376, 5.585], [-6.702, 7.841, 5.585], [0.0, 6.376, 5.585], [2.234, 7.841, 5.585], [-4.474, 4.929, 7.845], [-2.218, 9.538, 7.844], [-4.447, 11.282, 7.782], [2.242, 3.217, 7.789], [-0.004, 4.927, 7.822], [-2.242, 3.208, 7.793], [-6.701, 7.846, 9.988], [2.22, 7.827, 10.001], [-4.466, 12.738, 10.006], [-4.484, 6.411, 10.09], [-2.213, 7.814, 10.101], [0.027, 6.292, 10.137], [-2.124, 3.528, 11.817], [-2.403, 9.79, 12.051], [2.36, 3.352, 12.058], [-4.509, 11.57, 12.305], [-4.468, 4.943, 12.356], [0.102, 4.982, 12.397], [-6.392, 7.76, 14.261], [-2.81, 9.383, 14.948], [-4.542, 5.9, 15.118], [0.102, 7.385, 15.525], [-2.362, 4.288, 15.826], [-5.053, 8.606, 16.499], [-0.582, 9.843, 16.656], [-2.519, 7.099, 16.679], [1.604, 3.941, 16.882], [-0.428, 0.496, 17.11], [-5.102, 6.218, 17.864], [1.274, 6.574, 17.989], [-0.865, 3.179, 18.306], [-2.863, 9.394, 18.298], [-7.316, 8.169, 18.821], [-5.261, 10.861, 18.781], [-3.644, 2.787, 19.087], [-1.334, 5.989, 19.162], [1.103, 4.509, 19.854], [-1.351, 0.921, 19.87], [-5.495, 8.931, 20.828], [-7.794, 5.838, 20.532], [0.496, 7.185, 21.067], [-1.707, 3.713, 20.934], [2.963, 5.257, 21.678], [0.64, 2.22, 21.445], [-1.76, 8.719, 21.86], [-3.875, 5.39, 21.993], [0.34, 4.81, 22.736], [-1.811, 1.492, 22.81], [-4.168, 7.99, 23.29], [-6.522, 4.919, 22.975], [-1.801, 6.539, 23.758], [-4.092, 3.013, 23.676], [-4.666, 10.793, 24.055], [-6.958, 7.55, 24.06], [-4.713, 5.705, 24.847], [-2.191, 9.298, 24.866], [-2.197, 4.234, 25.502], [0.051, 7.422, 25.684], [-4.957, 8.653, 25.914], [-7.462, 5.501, 26.062], [-2.721, 6.951, 26.418], [-4.789, 3.718, 26.716], [1.644, 3.861, 26.487], [-0.86, 0.854, 26.638]]}, "structure_relaxed_in_r2scan": {"lattice_angstrom": [[4.468, 6.376, 0.0], [-8.936, 6.376, 0.0], [-1.154, -3.285, 47.202]], "species": ["Te", "Te", "Nb", "Nb", "Nb", "Nb", "Te", "Te", "Nb", "Te", "Te", "Te", "Te", "Te", "Cd", "Cd", "Cd", "Zn", "Te", "Zn", "Te", "Zn", "Te", "Te", "Te", "Cd", "Te", "Cd", "Cd", "Zn", "Te", "Zn", "Te", "Zn", "Te", "Te", "Cd", "Te", "Cd", "Te", "Cd", "Zn", "Te", "Zn", "Te", "Zn", "Te", "Te", "Cd", "Te", "Cd", "Te", "Cd", "Zn", "Te", "Zn", "Te", "Zn", "Te", "Te", "Cd", "Te", "Cd", "Te", "Cd", "Zn", "Te", "Zn", "Te", "Zn", "Te", "Te", "Cd", "Te", "Cd", "Te", "Cd", "Te", "Te", "Zn", "Zn", "Te", "Zn", "Cd", "Cd", "Cd", "Te", "Te", "Te", "Te", "Te", "Nb", "Te", "Te", "Nb", "Nb", "Nb", "Te", "Te", "Te", "Nb", "Nb", "Te", "Nb", "Nb", "Te", "Te", "Nb", "Nb", "Te", "Te", "Nb", "Nb", "Nb", "Nb", "Te", "Te", "Te", "Te", "Nb", "Nb", "Nb", "Nb", "Te", "Te", "Nb", "Nb", "Te", "Te", "Nb", "Nb", "Nb", "Nb", "Te", "Te"], "cartesian_positions_angstrom": [[-6.224, 6.44, -19.308], [-4.155, 9.65, -19.499], [-2.118, 3.06, -19.036], [0.455, 6.786, -19.099], [0.46, 1.849, -18.846], [2.364, 4.719, -18.774], [-2.206, 5.908, -18.158], [-0.325, 9.3, -18.134], [0.1, 4.339, -17.562], [2.651, 7.205, -17.245], [-6.705, 8.989, -16.82], [-4.484, 5.128, -14.676], [-4.449, 11.499, -14.553], [-0.052, 4.992, -14.621], [-2.35, 3.481, -14.168], [-2.217, 10.008, -14.0], [2.283, 3.503, -14.061], [-4.49, 6.322, -12.343], [2.226, 7.816, -12.309], [-8.899, 6.35, -12.276], [-2.267, 7.847, -12.281], [-0.037, 6.436, -12.306], [-6.688, 7.845, -12.193], [-0.016, 4.916, -10.096], [-4.469, 4.918, -10.059], [-2.253, 3.175, -10.058], [-4.464, 11.31, -10.017], [-2.238, 9.568, -10.021], [2.243, 3.215, -9.99], [-4.47, 6.369, -7.815], [-2.235, 7.832, -7.813], [-8.938, 6.386, -7.794], [-6.701, 7.838, -7.796], [-0.006, 6.362, -7.83], [2.225, 7.84, -7.825], [-4.468, 4.912, -5.585], [-2.234, 9.564, -5.585], [-4.468, 11.288, -5.585], [2.234, 3.188, -5.585], [0.0, 4.912, -5.585], [-2.234, 3.188, -5.585], [-4.468, 6.376, -3.351], [-2.234, 7.841, -3.351], [-8.936, 6.376, -3.351], [-6.702, 7.841, -3.351], [0.0, 6.376, -3.351], [2.234, 7.841, -3.351], [-4.468, 4.912, -1.117], [-2.234, 9.564, -1.117], [-4.468, 11.288, -1.117], [2.234, 3.188, -1.117], [0.0, 4.912, -1.117], [-2.234, 3.188, -1.117], [-4.468, 6.376, 1.117], [-2.234, 7.841, 1.117], [-8.936, 6.376, 1.117], [-6.702, 7.841, 1.117], [0.0, 6.376, 1.117], [2.234, 7.841, 1.117], [-4.468, 4.912, 3.351], [-2.234, 9.564, 3.351], [-4.468, 11.288, 3.351], [2.234, 3.188, 3.351], [0.0, 4.912, 3.351], [-2.234, 3.188, 3.351], [-4.468, 6.376, 5.585], [-2.234, 7.841, 5.585], [-8.936, 6.376, 5.585], [-6.702, 7.841, 5.585], [0.0, 6.376, 5.585], [2.234, 7.841, 5.585], [-4.468, 4.937, 7.845], [-2.213, 9.545, 7.843], [-4.447, 11.281, 7.78], [2.236, 3.218, 7.791], [-0.006, 4.931, 7.82], [-2.243, 3.208, 7.8], [-6.702, 7.856, 9.993], [2.218, 7.828, 10.007], [-4.465, 12.736, 10.003], [-4.477, 6.434, 10.086], [-2.21, 7.845, 10.109], [0.018, 6.298, 10.132], [-2.114, 3.504, 11.849], [-2.377, 9.851, 12.04], [2.325, 3.388, 12.044], [-4.523, 11.583, 12.311], [-4.435, 4.974, 12.348], [0.08, 5.018, 12.404], [-6.436, 7.794, 14.258], [-2.857, 9.417, 14.94], [-4.53, 5.971, 15.12], [0.07, 7.415, 15.558], [-2.388, 4.264, 15.739], [-5.116, 8.646, 16.507], [-0.625, 9.878, 16.639], [-2.613, 7.103, 16.608], [1.527, 3.97, 16.898], [-0.396, 0.478, 17.123], [-5.17, 6.243, 17.845], [1.331, 6.704, 18.048], [-1.009, 3.123, 18.258], [-2.933, 9.364, 18.296], [-7.318, 8.206, 18.844], [-5.333, 10.812, 18.805], [-3.771, 2.898, 19.061], [-1.36, 6.001, 19.135], [0.994, 4.487, 19.788], [-1.253, 0.935, 19.896], [-5.428, 8.814, 20.832], [-7.782, 5.822, 20.574], [0.593, 7.263, 20.996], [-1.772, 3.606, 20.892], [2.899, 5.125, 21.592], [0.718, 2.283, 21.454], [-1.694, 8.7, 21.894], [-3.828, 5.33, 22.07], [0.286, 4.842, 22.648], [-1.753, 1.434, 22.812], [-4.108, 7.939, 23.334], [-6.502, 4.889, 23.049], [-1.75, 6.573, 23.807], [-4.081, 2.941, 23.735], [-4.686, 10.765, 24.022], [-6.912, 7.511, 24.137], [-4.668, 5.702, 24.888], [-2.186, 9.239, 24.901], [-2.164, 4.225, 25.533], [0.096, 7.359, 25.739], [-4.825, 8.728, 25.937], [-7.513, 5.363, 26.069], [-2.709, 6.961, 26.439], [-4.783, 3.691, 26.733], [1.638, 3.859, 26.516], [-0.819, 0.763, 26.651]]}}, {"contact_face": "(110)", "contact_strains_percent": [6.9, -2.2], "area_angstrom2": 114.0, "formula": "Cd28Nb28Te85Zn24", "electron_barrier_eV": 1.1, "hole_barrier_eV": 0.37, "interface_energy_J_per_m2": 0.35, "rough_electron_barriers_at_the_semiconductors_upper_and_lower_faces_from_the_field_in_its_middle_eV": [1.28, 0.93], "k_mesh": [4, 2, 1], "largest_force_eV_per_angstrom": 0.087, "relaxation_settled": true, "thickest_mixed_layer_angstrom": 0.0, "contact_atoms": 60, "contact_atoms_over_3.6_angstrom_from_the_semiconductors": 50, "structure_from_the_learned_potential": {"lattice_angstrom": [[4.468, 6.376, 0.0], [-13.403, 6.376, 0.0], [3.815, -1.238, 44.934]], "species": ["Te", "Te", "Te", "Te", "Te", "Te", "Te", "Te", "Nb", "Nb", "Nb", "Nb", "Te", "Te", "Te", "Te", "Te", "Cd", "Te", "Te", "Te", "Cd", "Cd", "Cd", "Te", "Te", "Zn", "Te", "Zn", "Zn", "Te", "Te", "Zn", "Cd", "Cd", "Te", "Cd", "Te", "Cd", "Te", "Te", "Zn", "Te", "Zn", "Te", "Zn", "Te", "Zn", "Te", "Te", "Cd", "Te", "Cd", "Te", "Cd", "Te", "Cd", "Zn", "Te", "Zn", "Te", "Zn", "Te", "Zn", "Te", "Te", "Cd", "Te", "Cd", "Te", "Cd", "Te", "Cd", "Zn", "Te", "Zn", "Te", "Zn", "Te", "Zn", "Te", "Te", "Cd", "Te", "Cd", "Te", "Cd", "Te", "Cd", "Zn", "Te", "Zn", "Te", "Zn", "Te", "Zn", "Te", "Te", "Cd", "Te", "Cd", "Te", "Cd", "Te", "Cd", "Zn", "Te", "Te", "Zn", "Zn", "Te", "Te", "Zn", "Cd", "Cd", "Cd", "Cd", "Te", "Te", "Te", "Te", "Te", "Te", "Te", "Te", "Nb", "Nb", "Nb", "Nb", "Te", "Te", "Te", "Te", "Te", "Te", "Te", "Te", "Nb", "Nb", "Nb", "Nb", "Te", "Te", "Te", "Te", "Nb", "Nb", "Nb", "Nb", "Nb", "Nb", "Nb", "Nb", "Nb", "Nb", "Nb", "Nb", "Te", "Te", "Te", "Te", "Nb", "Nb", "Nb", "Nb"], "cartesian_positions_angstrom": [[-3.851, 9.879, -20.617], [-0.493, 8.407, -20.565], [-7.146, 11.671, -20.522], [2.813, 6.762, -20.463], [-8.286, 7.807, -18.86], [-1.797, 4.682, -18.537], [-5.185, 6.067, -18.521], [1.612, 2.753, -18.478], [-4.336, 3.472, -18.38], [-1.148, 2.076, -18.375], [-7.801, 5.018, -18.367], [-10.539, 6.421, -18.218], [-5.812, 10.159, -17.494], [-2.246, 9.049, -17.127], [1.275, 7.849, -16.723], [-12.757, 7.054, -16.538], [-8.54, 6.59, -16.056], [-6.759, 9.606, -14.74], [-0.187, 4.957, -14.648], [-4.42, 5.198, -14.62], [-9.077, 11.197, -14.562], [-2.404, 3.255, -14.456], [-6.438, 3.337, -14.368], [1.916, 3.296, -14.243], [-8.908, 4.76, -13.952], [-6.657, 7.935, -12.391], [-0.04, 6.238, -12.35], [-2.281, 1.377, -12.341], [-4.419, 6.383, -12.317], [-9.001, 12.646, -12.297], [-2.176, 7.855, -12.285], [-11.211, 7.758, -12.261], [-8.855, 6.511, -12.009], [-2.26, 3.131, -10.115], [-6.679, 9.595, -10.094], [-4.443, 4.948, -10.064], [-6.64, 3.194, -10.055], [-0.04, 4.879, -10.052], [2.178, 3.168, -10.037], [-8.965, 11.248, -10.041], [-8.897, 4.924, -9.916], [-8.921, 6.426, -7.744], [-6.686, 7.869, -7.844], [-4.457, 6.38, -7.816], [-2.226, 7.844, -7.82], [-13.428, 6.37, -7.817], [-11.187, 7.829, -7.81], [-0.008, 6.359, -7.826], [-2.251, 1.459, -7.832], [-8.936, 4.912, -5.585], [-6.702, 9.564, -5.585], [-4.468, 4.912, -5.585], [-6.702, 3.188, -5.585], [-8.936, 11.288, -5.585], [2.234, 3.188, -5.585], [0.0, 4.912, -5.585], [-2.234, 3.188, -5.585], [-8.936, 6.376, -3.351], [-6.702, 7.841, -3.351], [-4.468, 6.376, -3.351], [-2.234, 7.841, -3.351], [-13.403, 6.376, -3.351], [-11.169, 7.841, -3.351], [0.0, 6.376, -3.351], [-2.234, 1.464, -3.351], [-8.936, 4.912, -1.117], [-6.702, 9.564, -1.117], [-4.468, 4.912, -1.117], [-6.702, 3.188, -1.117], [-8.936, 11.288, -1.117], [2.234, 3.188, -1.117], [0.0, 4.912, -1.117], [-2.234, 3.188, -1.117], [-8.936, 6.376, 1.117], [-6.702, 7.841, 1.117], [-4.468, 6.376, 1.117], [-2.234, 7.841, 1.117], [-13.403, 6.376, 1.117], [-11.169, 7.841, 1.117], [0.0, 6.376, 1.117], [-2.234, 1.464, 1.117], [-8.936, 4.912, 3.351], [-6.702, 9.564, 3.351], [-4.468, 4.912, 3.351], [-6.702, 3.188, 3.351], [-8.936, 11.288, 3.351], [2.234, 3.188, 3.351], [0.0, 4.912, 3.351], [-2.234, 3.188, 3.351], [-8.936, 6.376, 5.585], [-6.702, 7.841, 5.585], [-4.468, 6.376, 5.585], [-2.234, 7.841, 5.585], [-13.403, 6.376, 5.585], [-11.169, 7.841, 5.585], [0.0, 6.376, 5.585], [-2.234, 1.464, 5.585], [-8.967, 4.932, 7.824], [-6.744, 9.588, 7.795], [-4.451, 4.878, 7.752], [-6.729, 3.216, 7.781], [-8.963, 11.32, 7.854], [2.258, 3.136, 7.891], [0.044, 4.911, 7.789], [-2.178, 3.173, 7.843], [-4.464, 6.377, 9.944], [-2.202, 7.782, 9.945], [-6.736, 7.797, 9.986], [0.103, 6.354, 10.028], [-9.004, 6.351, 10.115], [-2.186, 1.524, 10.124], [-11.21, 7.844, 10.178], [-8.963, 12.69, 10.191], [-6.74, 3.588, 11.607], [-6.776, 9.945, 11.725], [-2.138, 3.573, 12.056], [2.173, 3.366, 12.294], [-4.49, 5.049, 12.173], [-8.964, 4.99, 12.36], [0.074, 5.205, 12.34], [-8.972, 11.386, 12.473], [-11.774, 8.616, 15.136], [-1.889, 3.645, 15.142], [-8.352, 7.24, 15.37], [-4.978, 5.735, 15.543], [-0.56, 1.858, 16.782], [-10.612, 6.726, 16.824], [-7.317, 5.188, 16.878], [-4.069, 3.539, 16.864], [-5.403, 10.448, 16.964], [-2.114, 8.858, 16.992], [-8.713, 11.984, 16.969], [1.314, 7.232, 17.0], [0.063, 3.406, 18.922], [-9.999, 8.212, 18.998], [-3.311, 4.999, 19.003], [-6.661, 6.672, 19.027], [-12.574, 7.012, 19.44], [-2.498, 2.199, 19.441], [-5.929, 3.865, 19.496], [-9.224, 5.423, 19.461], [2.812, 5.894, 20.233], [-0.558, 7.542, 20.273], [-3.954, 9.128, 20.299], [-7.252, 10.731, 20.305], [1.942, 3.178, 21.012], [-1.348, 4.724, 20.998], [-4.772, 6.314, 21.046], [-8.129, 7.974, 21.074], [-0.536, 2.085, 21.668], [-3.84, 3.631, 21.653], [-7.312, 5.323, 21.692], [-10.632, 6.886, 21.701], [-8.656, 12.189, 22.351], [1.457, 7.322, 22.3], [-1.962, 9.048, 22.326], [-5.286, 10.604, 22.39], [-9.506, 9.446, 23.116], [0.561, 4.587, 23.114], [-2.728, 6.208, 23.017], [-6.154, 7.781, 23.128], [-11.954, 8.293, 23.978], [-1.981, 3.551, 23.897], [-5.178, 5.023, 23.829], [-8.722, 6.773, 23.904]]}, "structure_relaxed_in_r2scan": {"lattice_angstrom": [[4.468, 6.376, 0.0], [-13.403, 6.376, 0.0], [3.778, -1.403, 44.874]], "species": ["Te", "Te", "Te", "Te", "Te", "Te", "Te", "Te", "Nb", "Nb", "Nb", "Nb", "Te", "Te", "Te", "Te", "Te", "Cd", "Te", "Te", "Te", "Cd", "Cd", "Cd", "Te", "Te", "Zn", "Te", "Zn", "Zn", "Te", "Te", "Zn", "Cd", "Cd", "Te", "Cd", "Te", "Cd", "Te", "Te", "Zn", "Te", "Zn", "Te", "Zn", "Te", "Zn", "Te", "Te", "Cd", "Te", "Cd", "Te", "Cd", "Te", "Cd", "Zn", "Te", "Zn", "Te", "Zn", "Te", "Zn", "Te", "Te", "Cd", "Te", "Cd", "Te", "Cd", "Te", "Cd", "Zn", "Te", "Zn", "Te", "Zn", "Te", "Zn", "Te", "Te", "Cd", "Te", "Cd", "Te", "Cd", "Te", "Cd", "Zn", "Te", "Zn", "Te", "Zn", "Te", "Zn", "Te", "Te", "Cd", "Te", "Cd", "Te", "Cd", "Te", "Cd", "Zn", "Te", "Te", "Zn", "Zn", "Te", "Te", "Zn", "Cd", "Cd", "Cd", "Cd", "Te", "Te", "Te", "Te", "Te", "Te", "Te", "Te", "Nb", "Nb", "Nb", "Nb", "Te", "Te", "Te", "Te", "Te", "Te", "Te", "Te", "Nb", "Nb", "Nb", "Nb", "Te", "Te", "Te", "Te", "Nb", "Nb", "Nb", "Nb", "Nb", "Nb", "Nb", "Nb", "Nb", "Nb", "Nb", "Nb", "Te", "Te", "Te", "Te", "Nb", "Nb", "Nb", "Nb"], "cartesian_positions_angstrom": [[-3.819, 9.855, -20.684], [-0.488, 8.392, -20.455], [-7.19, 11.881, -20.532], [2.755, 6.778, -20.367], [-8.336, 7.866, -18.829], [-1.877, 4.701, -18.419], [-5.218, 6.202, -18.476], [1.56, 2.799, -18.409], [-4.496, 3.595, -18.314], [-1.198, 2.101, -18.314], [-7.8, 5.074, -18.424], [-10.56, 6.47, -18.157], [-5.813, 10.193, -17.558], [-2.354, 8.995, -17.171], [1.197, 7.793, -16.737], [-12.785, 7.035, -16.473], [-8.524, 6.588, -16.054], [-6.706, 9.599, -14.767], [-0.179, 4.884, -14.638], [-4.397, 5.141, -14.677], [-9.035, 11.177, -14.551], [-2.4, 3.159, -14.518], [-6.444, 3.302, -14.423], [1.951, 3.274, -14.233], [-8.881, 4.747, -13.941], [-6.619, 7.925, -12.409], [-0.022, 6.186, -12.351], [-2.269, 1.348, -12.348], [-4.391, 6.351, -12.36], [-8.972, 12.656, -12.289], [-2.15, 7.823, -12.324], [-11.173, 7.75, -12.251], [-8.815, 6.509, -11.998], [-2.257, 3.113, -10.129], [-6.651, 9.587, -10.112], [-4.434, 4.934, -10.092], [-6.632, 3.169, -10.089], [-0.033, 4.862, -10.039], [2.197, 3.17, -10.038], [-8.939, 11.243, -10.046], [-8.872, 4.919, -9.914], [-8.907, 6.424, -7.742], [-6.67, 7.87, -7.854], [-4.449, 6.366, -7.828], [-2.222, 7.846, -7.831], [-13.42, 6.369, -7.816], [-11.174, 7.828, -7.813], [-0.006, 6.359, -7.82], [-2.246, 1.458, -7.836], [-8.936, 4.912, -5.585], [-6.702, 9.564, -5.585], [-4.468, 4.912, -5.585], [-6.702, 3.188, -5.585], [-8.936, 11.288, -5.585], [2.234, 3.188, -5.585], [0.0, 4.912, -5.585], [-2.234, 3.188, -5.585], [-8.936, 6.376, -3.351], [-6.702, 7.841, -3.351], [-4.468, 6.376, -3.351], [-2.234, 7.841, -3.351], [-13.403, 6.376, -3.351], [-11.169, 7.841, -3.351], [0.0, 6.376, -3.351], [-2.234, 1.464, -3.351], [-8.936, 4.912, -1.117], [-6.702, 9.564, -1.117], [-4.468, 4.912, -1.117], [-6.702, 3.188, -1.117], [-8.936, 11.288, -1.117], [2.234, 3.188, -1.117], [0.0, 4.912, -1.117], [-2.234, 3.188, -1.117], [-8.936, 6.376, 1.117], [-6.702, 7.841, 1.117], [-4.468, 6.376, 1.117], [-2.234, 7.841, 1.117], [-13.403, 6.376, 1.117], [-11.169, 7.841, 1.117], [0.0, 6.376, 1.117], [-2.234, 1.464, 1.117], [-8.936, 4.912, 3.351], [-6.702, 9.564, 3.351], [-4.468, 4.912, 3.351], [-6.702, 3.188, 3.351], [-8.936, 11.288, 3.351], [2.234, 3.188, 3.351], [0.0, 4.912, 3.351], [-2.234, 3.188, 3.351], [-8.936, 6.376, 5.585], [-6.702, 7.841, 5.585], [-4.468, 6.376, 5.585], [-2.234, 7.841, 5.585], [-13.403, 6.376, 5.585], [-11.169, 7.841, 5.585], [0.0, 6.376, 5.585], [-2.234, 1.464, 5.585], [-8.96, 4.931, 7.828], [-6.732, 9.578, 7.804], [-4.455, 4.898, 7.781], [-6.724, 3.216, 7.785], [-8.948, 11.318, 7.856], [2.266, 3.142, 7.876], [0.049, 4.911, 7.786], [-2.19, 3.194, 7.819], [-4.47, 6.373, 10.002], [-2.207, 7.799, 9.965], [-6.737, 7.804, 10.012], [0.098, 6.381, 9.999], [-8.987, 6.33, 10.134], [-2.165, 1.516, 10.081], [-11.187, 7.845, 10.163], [-8.933, 12.684, 10.195], [-6.711, 3.581, 11.661], [-6.757, 9.935, 11.76], [-2.129, 3.622, 11.913], [2.208, 3.44, 12.178], [-4.478, 5.07, 12.267], [-8.95, 4.984, 12.398], [0.083, 5.228, 12.311], [-8.937, 11.418, 12.504], [-11.738, 8.736, 15.197], [-1.768, 3.737, 15.127], [-8.33, 7.426, 15.469], [-4.915, 5.847, 15.753], [-0.565, 1.831, 16.828], [-10.724, 6.745, 16.857], [-7.432, 5.369, 16.913], [-3.811, 3.558, 16.833], [-5.405, 10.476, 16.911], [-1.984, 9.066, 16.994], [-8.755, 11.944, 16.915], [1.309, 7.201, 16.966], [0.142, 3.525, 18.834], [-10.047, 8.281, 18.962], [-3.259, 4.902, 19.085], [-6.696, 6.796, 19.134], [-12.647, 7.097, 19.318], [-2.284, 2.118, 19.391], [-6.021, 3.951, 19.634], [-9.247, 5.514, 19.354], [2.842, 5.827, 20.061], [-0.47, 7.576, 20.277], [-4.051, 9.186, 20.287], [-7.288, 10.788, 20.173], [1.98, 3.304, 21.07], [-1.202, 4.608, 21.026], [-4.884, 5.896, 21.147], [-8.336, 8.196, 21.122], [-0.473, 1.973, 21.695], [-3.615, 3.42, 21.672], [-7.599, 5.441, 21.663], [-10.749, 6.878, 21.656], [-8.78, 11.991, 22.291], [1.572, 6.999, 22.26], [-1.935, 9.311, 22.166], [-5.482, 10.56, 22.311], [-9.606, 9.457, 23.288], [0.537, 4.464, 23.238], [-2.72, 6.023, 22.998], [-6.283, 7.676, 23.08], [-11.97, 8.164, 24.029], [-1.968, 3.358, 23.994], [-5.13, 4.84, 23.86], [-8.941, 6.788, 23.881]]}}], "notes_on_the_results": {"notes": ["the search could add or remove atoms at the chemical potentials given, as if from a reservoir, and the interface energy includes what that gained; had the two crystals been their only source, with pure elements left over or the alloy's proportions shifted, the same cells would give 0.64 J/m², or less if those elements reacted in turn"]}, "run_times": ["structure search with the learned potential PET-MAD, 3 runs (135 to 165 atoms): 664 to 1,110 s each on 16 vCPUs (AMD EPYC).", "r²SCAN relaxation in our DFT code, 2 runs (163 to 165 atoms): 231 to 283 s each on 60 vCPUs (AMD EPYC).", "r²SCAN single point in our DFT code (163 atoms): 1,864 s on 60 vCPUs (Intel Xeon).", "r²SCAN relaxation in our DFT code (135 atoms): 504 s on 16 vCPUs (AMD EPYC).", "r²SCAN single point in our DFT code, 2 runs (135 to 165 atoms): 84 to 123 s each on 60 vCPUs (AMD EPYC)."]}